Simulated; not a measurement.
{"formula": "Na2Li6PtO6", "space_group": "R-3", "property": "spin–orbit splittings at the band edges", "method": {"name": "r²SCAN with spin–orbit coupling", "program": "dft", "known_error": "In our tests on 11 semiconductors with no atom heavier than tellurium, r²SCAN's split-off energies were typically 5% under the measured ones (in Carrier and Wei, arXiv:cond-mat/0403409), while its gaps are usually too narrow, and its spin splittings have had only one test against measurement (Sakano et al., arXiv:1205.3005)."}, "notes": ["The bands, and so the gap, were made self-consistent with spin–orbit coupling, with no atom moved.", "The crystal has an inversion, which with time reversal keeps every level twofold, so no band's spins are split.", "Coordinates of k are in the reciprocal axes of the conventional cell.", "The remaining notes are on the crystal's structure and ground state.", "In our tests on compounds of Rh, Ir, Pd, Pt or Au with oxygen or a halogen, the gap in r²SCAN was typically 30 to 50% narrower than HSE06's, which may itself be too wide."], "structure": {"cell": {"a": 5.536, "c": 15.397}, "sites": [["Na", "6c", 0, 0, 0.335], ["Li", "18f", 0.0147, 0.3187, 0.213], ["Pt", "3a", 0, 0, 0], ["O", "18f", 0.0078, 0.3017, 0.0839]], "relaxed_in": "r²SCAN", "starting_structure": "a calculated one, made by putting other elements into a structure from the Materials Project or the Crystallography Open Database and relaxing it with the learned potential PET-OMat"}, "values": {"r²SCAN_gap_without_the_coupling_eV": 2.46, "r²SCAN_gap_with_the_coupling_eV": 2.41, "valence_top_at": "near k = (0.33, −0.25, 1.33)", "conduction_bottom_at": "zone-boundary point k = (0, 0.5, 1)", "valence_spin_splitting_meV": 0, "valence_spin_splitting_coefficient_α_eV_Å": 0, "conduction_spin_splitting_meV": 0, "conduction_spin_splitting_coefficient_α_eV_Å": 0}, "ground_state": {"method": "r²SCAN", "program": "dft", "energy_above_hull_meV_per_atom": 21, "magnetic_order": "none"}, "notes_on_the_results": {"notes": ["Without the coupling, neither edge is a threefold level that lies clear of the other bands, so no split-off energy is given."]}, "run_times": {"this_property": ["r²SCAN+SOC single point with band energies (15 atoms, 4×4×4 k-mesh, with a search for the band edges over many further k-points): 10 s on 16 vCPUs (Intel Xeon)."]}}